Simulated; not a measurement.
{"formula": "Mg2CuZn2", "space_group": "Pmmn", "property": "optical response and colour of a metal", "method": {"name": "r²SCAN", "program": "dft", "known_error": "In our tests on 21 metals, its reflectance near 633 nm missed the measured one by 4 percentage points in the median, but by 19 to 28 in copper, TiN and AuAl₂, and in an earlier test by 38 in VN."}, "notes": ["The spectrum is that of independent particles, without local fields or spin–orbit coupling. The free electrons' damping isn't calculated, but taken as 0.1 eV. The transitions between bands are smeared by 0.1 eV, and their lifetimes, which would smooth peaks and dips, are left out.", "A reflectance is a flat surface's at normal incidence, and the colour is that of its mirror reflection in daylight. They and ε are means over polarisations. The film is free-standing and has that mean ε, and the sunlight is AM1.5G. The sphere is far smaller than the wavelength, and a value for a range is a mean over photon energy. The dip is the lowest clear local minimum from 390 to 750 nm, and its place is only rough.", "r²SCAN puts the filled d bands of Cu too high, so any transitions from them begin too low, in a true metal by some tenths of an eV.", "The lowest plasmon is taken as the first energy at which ε₁ rises through zero with an ε₂ under 2, or under 5 if that zero is sharp. The strongest peak of energy loss can lie far higher. Over 8 eV ε₁ often grazes zero, so the plasmon can be many eV wide, and another zero could have counted. Its energy hasn't been tested against measurement."], "values": {"unscreened_plasma_energy_of_free_electrons_eV": 6.81, "least_unscreened_plasma_energy_over_polarisations_eV": 5.94, "polarisation_of_plasmon_and_onset": "along b", "lowest_plasmon_eV": 12.12, "interband_onset_eV": null, "reflectance_percent": {"450 nm": 76, "550 nm": 74, "633 nm": 72, "650 nm": 71}, "permittivity_at_633_nm": {"ε1": -18, "ε2": 30}, "dip_in_reflectance": {"wavelength_nm": 690, "reflectance_percent": 70}, "interband_ε2": {"0.5 eV": 93, "0.75 eV": 58, "1 eV": 41, "1.25 eV": 26, "1.5 eV": 33, "2 eV": 28, "3 eV": 9.6, "5 eV": 2.5}, "plasmonic_quality_−ε1/ε2_at_633_nm": 0.59, "colour_CIELAB": {"L*": 89, "a*": 0, "b*": -2, "C*": 2}, "sunlight_absorbed_by_an_opaque_piece_percent": 23, "daylight_through_a_10_nm_film_percent": 14, "width_of_hyperbolic_range_eV": 0.0, "absorption_of_a_small_sphere_in_water_um2_per_um3": {"400 to 700 nm": 9.1, "700 to 1350 nm": 3.0}, "mean_interband_ε2_from_800_to_2500_nm": 46}, "structure": {"origin_choice": 2, "cell": {"a": 3.094, "b": 4.304, "c": 12.049}, "sites": [["Mg", "2a", 0.25, 0.25, 0.1932], ["Mg", "2b", 0.25, 0.75, 0.5731], ["Cu", "2a", 0.25, 0.25, 0.8365], ["Zn", "2b", 0.25, 0.75, 0.0002], ["Zn", "2b", 0.25, 0.75, 0.3357]], "relaxed_in": "r²SCAN", "starting_structure": "a calculated one from the Alexandria database"}, "ground_state": {"method": "r²SCAN", "program": "dft", "energy_above_hull_meV_per_atom": 96, "magnetic_order": "none"}, "notes_on_the_results": {"notes": ["The free electrons' plasma energy is 6.81 eV (6.7 along a, 7.7 along b and 5.9 along c). The plasmon is given for light polarised along b, where the crystal conducts best. With the transitions between bands, the lowest plasmon lies at 12.12 eV, where that polarisation's ε₁ rises through zero and ε₂, with the free electrons' part, is 0.61.", "For light polarised along b, the ε₂ of the transitions between bands is already over 1 at 0.3 eV, the lowest energy that is looked at, so no onset is given. A clear window, in which it stays under 1 just above the plasmon, is looked for only where the plasmon lies under 5 eV.", "At 633 nm, depending on the polarisation, it reflects 73% along a, 69% along b and 73% along c, a contrast of 4 points.", "The absorption of a small sphere of it in water has no strong, clear peak between 0.5 and 5 eV, but rises to 150 μm² per μm³ by 5 eV. The sphere's plasmon needs ε₁ near −3.5 and a small ε₂.", "From 1.36 eV to 1.46 eV, ε₁ is negative for one polarisation and positive for another. But to count as hyperbolic it has to be larger in size than ε₂ in both, and no such range is 0.05 eV wide. Within that stretch it comes nearest at 1.40 eV, where ε is −30 + 36i along a, −25 + 18i along b and 2.8 + 39i along c.", "The remaining notes are on the crystal's structure and ground state.", "The crystal's relaxation began in space group P2_1/m with 10 atoms in the primitive cell, and ended within 0.03 Å of the higher symmetry of space group Pmmn."]}, "run_times": {"this_property": ["r²SCAN single point with independent-particle optics (10 atoms, 360 k-points, 180-point k-mesh for the optics, 115 bands, k·p interpolation between the k-points): 3.1 min on 4 vCPUs (Intel Xeon)."]}}